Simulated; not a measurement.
{"formula": "TaCr", "space_group": "P6_3/mmc", "property": "Bader charges", "method": {"name": "r²SCAN, with Bader's analysis of the density", "program": "our DFT code", "known_error": "In our tests on over 100 crystals, our DFT code's and VASP's mean charges of an element differed by 0.01 e in the median, and by about 0.3 e at most, in perchlorates, where our DFT code's match a calculation with all the electrons."}, "notes": ["Sites are numbered by element in the order of the structure's list, and are given only where an element's atoms differ by 0.05 e or more.", "A Bader charge is not an oxidation state: in a salt it's usually smaller, and in an alloy it also counts how the atoms share the space.", "Our own script averages the atoms' charges, and gives any maximum of the density on a bond between two like atoms of a non-metal or metalloid to those atoms.", "Electrons between the atoms, as in an electride, count as an atom's unless the density has a maximum there.", "The values leave out spin–orbit coupling.", "The remaining notes are on the crystal's structure and ground state.", "r²SCAN puts the magnetic metals Cr, Fe and Co too low in energy beside many of their compounds, so one that has been made can seem unstable, most of all where that element is among its competing phases.", "r²SCAN can give a metal moments that are too large, or that the real one lacks, and can choose the wrong order."], "caution": "The crystal's structure or ground state is in some doubt; see the notes after the results.", "structure": {"cell": {"a": 4.987, "c": 16.713}, "sites": [["Ta", "4e", 0, 0, 0.0923], ["Ta", "4f", "1/3", "2/3", 0.1245], ["Ta", "4f", "1/3", "2/3", 0.6577], ["Cr", "6g", 0.5, 0, 0], ["Cr", "6h", 0.1581, 0.3162, 0.25]], "relaxed_in": "r²SCAN", "starting_structure": "a calculated one from the Open Quantum Materials Database"}, "values": {"mean_charges_e": {"Ta": 0.31, "Cr": -0.31}, "charges_of_unlike_sites_e": {"Ta1": 0.64, "Ta2": -0.34, "Ta3": 0.63}, "mean_basin_volumes_Å3": {"Ta": 16.7, "Cr": 13.3}}, "ground_state": {"method": "r²SCAN", "program": "our DFT code", "energy_above_hull_meV_per_atom": 104, "magnetic_order": "ferrimagnetic", "kind_of_order_is_decided_in_this_method": false}, "notes_on_the_results": {"notes": ["The remaining notes are on the crystal's structure and ground state.", "The magnetic order is undecided, since the lowest states are too close to rank with confidence.", "In its magnetic order, a distortion shifts atoms by up to 0.01 Å, which is averaged out in the structure that is given."]}, "run_times": {"this_property": ["Our DFT code, r²SCAN single point with Bader charges (24 atoms, 300 k-points, spin-polarised): 5.5 min on 16 vCPUs (Intel Xeon)."]}}